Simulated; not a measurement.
{"formula": "AlWO4", "space_group": "C2/m", "property": "doping limits", "method": {"name": "r²SCAN supercells of the charged native defects, at one k-point, corrected for their size, and set against HSE06's band edges", "program": "VASP 6.6.1, with our DFT code for the band edges and the permittivity, and pydefect 0.10.1 for the correction", "known_error": "Where two crystals' limits differed by 0.75 eV or more, the one with the lower value had reached the higher measured carrier density in 26 of 26 p-type pairs, mostly against three oxides, and 36 of 47 n-type ones, and in wide gaps the limits can be too hopeful by 0.7 eV or more."}, "notes": ["The limits are from vacancies of Al, W and O; interstitial Al, W and O; the antisites Al on W, Al on O, W on Al, W on O, O on Al and O on W. Net charges are in brackets, with any spin. The elements' usual charges are no guide here, so each is taken with its electrons paired at growing charges of both signs, up to one that is too great for it, and beyond 4 only as far as its ions' full charges lead. Unpaired electrons are tried where one of those states has a level for them. A listed state needn't be the defect's stable one anywhere in the gap, and at a high charge may include carriers that the host traps beside it. A defect that rebuilds its bonds in a way that wasn't calculated may cost less, which would make a limit too hopeful. The supercell has 96 atoms, and its images lie 10.8 Å apart. There, at one mean-value k-point, away from Γ, VASP relaxed 192 defect structures with PBEsol, and then, with r²SCAN, each defect's best at each charge that it held. A relaxation stops, often at its first step in the second functional, once it is predicted to gain under 4 meV more in the first or 8 meV in the second, and that gain is counted. One that runs out of steps may have up to 50 meV left. The size correction (after Kumagai and Oba) uses a static permittivity of 9 to 31 by axis.", "A limit is the Fermi level at which the first of these native defects costs nothing, and says nothing of whether a dopant dissolves or is shallow.", "The remaining notes are on the crystal's structure and ground state.", "The gap in r²SCAN is typically 20 to 30% too narrow, by our tests."], "caution": "Some of these results are doubtful; see the notes after them.", "structure": {"cell": {"a": 9.112, "b": 5.72, "c": 4.56, "beta": 92.32}, "sites": [["Al", "4i", 0.2395, 0, 0.511], ["W", "4g", 0, 0.2721, 0], ["O", "4i", 0.0978, 0, 0.8001], ["O", "4i", 0.3851, 0, 0.2226], ["O", "8j", 0.1503, 0.2539, 0.3021]], "relaxed_in": "r²SCAN", "starting_structure": "a measured one from the Crystallography Open Database"}, "values": {"host_band_gap_eV": 2.34, "p_type_limit_above_valence_band_eV": 0.85, "n_type_limit_below_conduction_band_eV": -0.95, "growth_for_these_limits": "the best for each doping", "are_only_lower_bounds": true}, "ground_state": {"method": "r²SCAN", "program": "our DFT code", "energy_above_hull_meV_per_atom": 0, "magnetic_order": "none"}, "notes_on_the_results": {"notes": ["Aligned by the mean electrostatic potential, HSE06's valence-band top lies 0.64 eV below r²SCAN's, and its conduction-band bottom 0.28 eV above r²SCAN's, whose gap is 1.41 eV with the supercell's settings. These values leave out spin–orbit coupling, which narrows the ground state's gap by 0.02 eV. The chemical potentials are bounded by the crystal's competing phases, calculated in our DFT code with r²SCAN at 0 K, and by O₂ at 1000 K and 1 bar, with free energies from CODATA and the NIST-JANAF tables. Any lower form of its own formula is ignored.", "p-type limit: 0.85 eV, counted from the valence-band top into the gap. With the Fermi level there, W on Al (3+) costs nothing. This is in the growth that favours p-type doping most, with chemical potentials, counted from the elements at 0 K, of −4.19 eV for Al, −1.16 eV for W and −2.72 eV for O, in equilibrium with solid Al₂O₃ from the Materials Project and solid W₁₇O₄₇ from the Materials Project.", "In that growth, with the Fermi level at the valence-band top, the formation energies, in the order in which the donors would pin it, are −2.55 eV for W on Al (3+), −3.28 eV for W on Al (4+, spin 1/2), −3.07 eV for Al on W (4+, spin 1/2), −1.46 eV for W on Al (2+, spin 1/2), −2.12 eV for Al on W (3+), −3.27 eV for the O vacancy (5+, spin 1/2), −2.45 eV for the O vacancy (4+), −3.69 eV for W on O (8+, spin 1), −1.34 eV for interstitial Al (3+), −3.98 eV for W on O (9+, spin 1/2), −3.09 eV for W on O (7+, spin 1/2), −2.28 eV for W on O (6+), −2.22 eV for Al on O (6+, spin 1/2), −2.01 eV for interstitial W (7+, spin 1/2), −1.36 eV for Al on O (5+), −0.63 eV for the Al vacancy (3+), −1.11 eV for interstitial W (6+), −0.27 eV for the O vacancy (2+), −0.31 eV for W on O (5+, spin 1/2), −0.05 eV for the W vacancy (4+), 0.14 eV for W on O (4+), 0.08 eV for W on Al (+), 0.18 eV for interstitial Al (2+, spin 1/2), 0.45 eV for Al on O (4+, spin 1/2), 0.78 eV for interstitial W (4+), 1.07 eV for interstitial O (5+, spin 1/2), 1.05 eV for Al on O (3+), 1.21 eV for W on O (3+, spin 1/2), 0.41 eV for Al on W (+), 0.85 eV for the Al vacancy (2+, spin 1/2), 1.74 eV for interstitial O (4+), 1.63 eV for the W vacancy (3+, spin 1/2), 1.75 eV for interstitial W (3+, spin 1/2), 3.46 eV for O on W (5+, spin 1/2), 1.74 eV for W on O (2+), 4.39 eV for O on W (4+), 2.41 eV for Al on O (2+, spin 1/2), 2.66 eV for the W vacancy (2+), 2.92 eV for interstitial W (2+), 4.78 eV for O on Al (3+), 1.77 eV for interstitial Al (+, spin 1), 5.65 eV for O on W (3+, spin 1/2), 1.98 eV for the Al vacancy (+), 4.08 eV for interstitial O (2+), 3.20 eV for W on O (+, spin 1/2), 6.86 eV for O on W (2+), 6.98 eV for O on Al (2+, spin 1/2), 4.18 eV for Al on O (+), 4.42 eV for interstitial W (+, spin 1/2), 5.03 eV for interstitial O (+, spin 1/2) and 8.25 eV for O on Al (+). For the W vacancy (5+) there is only a rough estimate from PBEsol, by which it would pin the Fermi level later. W on Al (3+) has 6 O at 1.86 to 1.98 Å, where Al had 6 O at 1.88 to 1.91 Å.", "n-type limit: −0.95 eV, counted from the conduction-band bottom into the gap, and so inside the band. Only with the Fermi level there would Al on W (−) and W on Al (−) cost nothing. This is in the growth that favours n-type doping most, with chemical potentials, counted from the elements at 0 K, of −3.62 eV for Al, 0.00 eV for W and −3.15 eV for O, in equilibrium with elemental W.", "In that growth, with the Fermi level at the conduction-band bottom, the formation energies, in the order in which the acceptors would pin it, are 0.95 eV for Al on W (−), 0.95 eV for W on Al (−), 2.90 eV for the O vacancy (2−), 2.37 eV for the O vacancy (−, spin 1/2), 4.84 eV for the W vacancy (2−), 4.94 eV for interstitial O (2−), 8.36 eV for O on Al (3−), 8.67 eV for O on Al (2−, spin 1/2), 9.31 eV for O on W (2−), 5.46 eV for interstitial O (−, spin 1/2), 9.85 eV for O on Al (−) and 10.36 eV for O on W (−, spin 1/2). Where a defect costs more at a greater charge, by these energies it never takes that charge with the Fermi level in the gap. For the W vacancy (−) there is only a rough estimate from PBEsol, by which it would pin the Fermi level later. Al on W (−) has 6 O at 1.87 to 2.06 Å, where W had 6 O at 1.91 to 2.03 Å.", "The Al vacancy (4+), O on Al (4+), the Al vacancy (−), the W vacancy (4−), the W vacancy (3−), the O vacancy (4−), the O vacancy (3−), interstitial Al (−), interstitial W (2−), interstitial W (−), interstitial O (4−), interstitial O (3−), Al on W (3−), Al on W (2−), Al on O (−), W on Al (3−), W on Al (2−), W on O (2−), W on O (−), O on Al (5−), O on Al (4−), O on W (4−) and O on W (3−) are left out, since each doesn't hold that charge here, and gives electrons to the conduction band or to distant atoms. Whether a defect holds a charge was tested only in PBEsol or r²SCAN, so a state that is left out might be held with the Fermi level between r²SCAN's band edge and HSE06's. The n-type limit lies beyond r²SCAN's own band edge, so such a state could pin the Fermi level sooner. A hole or an electron in a wide orbital that is made of a band's own states is taken to move with that band's edge from r²SCAN to HSE06. The formation energies above include that change, which is 0.28 eV for the W vacancy (3+, spin 1/2) and 0.57 eV for the O vacancy (2−). Far inside a band, a charge state that wasn't calculated can form first. So may one that the defect doesn't hold at the band's edge. Such a limit can therefore be too hopeful, by up to about 1 eV.", "A self-trapped hole in the perfect crystal, which isn't counted here, costs nothing with the Fermi level perhaps 0.91 eV above the valence-band top, so by this method it pins the Fermi level there first.", "A self-trapped electron in the perfect crystal, which isn't counted here, costs nothing with the Fermi level 0.41 eV below the conduction-band bottom, so by this method it pins the Fermi level there first."]}, "run_times": {"this_property": ["Our DFT code, r²SCAN single point (12 atoms, 80 k-points): 4 s on 4 vCPUs (AMD EPYC).", "Our DFT code, HSE06 single point with band energies (12 atoms, 126 k-points, bands at 4 k-points): 43 s on 16 vCPUs (AMD EPYC).", "Our DFT code, r²SCAN single point with band energies (12 atoms, 189 k-points, bands at 4 k-points): 7 s on 4 vCPUs (AMD EPYC).", "Our DFT code, r²SCAN DFPT Γ-point phonons, permittivity and Born charges with their ground state (12 atoms, 192 k-points, 256-point k-mesh for the field's response in a reduced basis): 5.9 min on 16 vCPUs (AMD EPYC).", "pydefect, finite-size charge corrections, 259 runs: 1 to 3 s each on 4 vCPUs, summing to 9.9 min.", "Its runs, timed or not, include those on the perfect crystal, and any on an element, but not those behind its hull of competing phases."]}}